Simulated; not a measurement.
{"step": "SiCl2OH* → SiCl2* + OH*", "face": "hexagonal MoSi₂(10-11)", "about": "Part of a network of reactions for the thermal atomic layer deposition of MoSi2 on itself. The slab was cut from the crystal at rev-vdW-DF2's lattice (a = 4.612, c = 6.600 Å), and is 6.8 Å thick, with its lowest 45% of atoms held and Si outermost. In rev-vdW-DF2 it had the lowest surface energy, by only 0.7%, of 24 endings of 6 low-index faces that aren't polar, each in its smallest cell, at chemical potentials midway between those of the film's equilibria with its two neighbouring solids. In rev-vdW-DF2's tests of this slab with Cl, CO and an adatom, a finer k-mesh than the energies' moved an energy of adsorption by up to 0.02 eV (1.5%), a wider cell (where the site was the same) by 0.02 eV (1.3%), and more held layers by 0.03 eV (2.0%), where the percentages are of those energies' mean size. The solid MoSi2 of a cycle's reactions is the usual form, against which this one's static energy is +0.028 eV an atom in rev-vdW-DF2. The film is taken to be this form of the crystal, though it may grow in another, or be amorphous.", "method": "Plane-wave PAW DFT in our DFT code. rev-vdW-DF2 made the structures and vibrations, from starts that learned potentials proposed, and r²SCAN+rVV10, optB88-vdW and RPBE are single points on those structures. optB88-vdW is close kin to rev-vdW-DF2, so their agreement shows little, and RPBE has no dispersion, so it binds large fragments too weakly. A star marks what is adsorbed. Each fragment is alone in its cell on a clean face, where a film that grows is crowded and rough. Energies are electronic, with no zero-point energy unless they say so. The slab is Mo18Si42, with its lowest 27 atoms held, in a cell of 1.07 nm² by 22.5 Å, with a dipole correction. Its k-mesh is 2×2 shifted for structures and 3×3 for energies, which are extrapolated from a Gaussian smearing of 0.2 eV. Each energy had a search for lower electronic states. rev-vdW-DF2's also tested for a magnet, and the other methods have spin only where it found one. Wavenumbers are with the slab held still, so by the reduced mass the stretch of a bond to one of its atoms is too low, by up to about half where that atom is much the lighter. Reactants and products are each at their lowest found, and apart, from runs that aren't among those timed here. Atoms count as bonded within 1.22 times the sum of their covalent radii plus 0.1 Å, and hollows of different stacking aren't told apart.", "search": "The learned potential PET-MAD began 18 scans and 40 guesses with the bonds half made, and refined the lowest, which it also tried at 24 other places. Another learned potential climbed from 32 copies of the lowest tops. DFT tried 1 of the lowest paths, and a lower one may exist. Moves between sites and conformers are taken to be faster than the step. One calculator jumped between all these structures, which is the likely cause of any warning on its trajectory's energy.", "known_errors": ["Against 15 barriers of small molecules on Ru, Rh, Ir and NiAl, derived from measurements (three are those of functionals that match molecular beams, one of them RPBE), the mean absolute error was 0.41 eV (46% of the mean size) in rev-vdW-DF2, 0.50 (55%) in r²SCAN+rVV10, 0.35 (39%) in optB88-vdW and 0.16 (18%) in RPBE. On average rev-vdW-DF2 put the 7 from the gas 0.56 eV (77%) too low, the 5 splittings on the surface 0.29 eV (31%) too low and the 3 recombinations 0.28 eV (22%) too high. In rev-vdW-DF2, 29 differences between them of over 0.2 eV (0.87 on average) were 58% off, and 86% had the right sign. So rev-vdW-DF2 missed our pass mark (0.2 eV and 25%, with differences under 50% off and 85% right in sign). RPBE met it. Trends between faces are barely tested. No measured case had a halogen, a precursor or a large ligand, or was on Mo or a silicide.", "A random 162 steps were searched again on PET-MAD alone, about three times as hard and from another seed. In rev-vdW-DF2 its top was over 0.1 eV lower (about 14% of a typical barrier) in 24, and that much higher in 11. Only 10 of the lower ones were converged saddles that lead to the products, and those were at most 0.5 eV lower.", "As a test of the program alone, VASP made r²SCAN+rVV10 single points on the same structures for 1099 steps of smaller fragments without spin. Its barriers differed from our DFT code's by a mean 0.004 eV (0.6% of their mean size), and by at most 0.03."], "outcome": "The top is a saddle that was converged on DFT's forces, with a negative curvature along its mode. DFT relaxations from its two sides gave the structures before and after it. Those could stop at 0.05 eV/Å, so either may be a shelf and no true minimum.", "top_above_the_reactants_eV": {"rev-vdW-DF2": 0.17, "r²SCAN+rVV10": 0.2, "optB88-vdW": 0.15, "RPBE": 0.16, "range": "0.05 eV, 29% of their mean size (0.05 eV without RPBE)"}, "reaction_energy_eV": {"rev-vdW-DF2": -0.11, "r²SCAN+rVV10": -0.16, "optB88-vdW": -0.17, "RPBE": -0.08, "range": "0.09 eV, 69% of their mean size (0.06 eV without RPBE)", "signs": "agree"}, "rates": {"about": "By transition-state theory, at kT/h over the highest in free energy of the top and the two sides, with no tunnelling, diffusion or count of equivalent paths. Where two fragments meet, a constant is per site, and is to be multiplied by both coverages. The adsorbate's atoms vibrate harmonically on a rigid slab, with imaginary modes and those under 50 cm⁻¹ raised to that, which understates the entropy of what is loosely bound.", "°C": [200, 300, 400], "forward": {"rev-vdW-DF2_zero_point_change_to_the_top_eV": -0.03, "rev-vdW-DF2_prefactor_over_the_top_at_300_°C_per_s": "7.9e+12", "log10_rate_constant_per_s": {"rev-vdW-DF2": [11.3, 11.6, 11.8], "r²SCAN+rVV10": [11.0, 11.4, 11.6], "optB88-vdW": [11.5, 11.8, 12.0], "RPBE": [11.5, 11.7, 11.9], "range": [0.5, 0.4, 0.4], "range_without_RPBE": [0.5, 0.4, 0.4]}}, "backward": {"rev-vdW-DF2_zero_point_change_to_the_top_eV": -0.02, "rev-vdW-DF2_prefactor_over_the_top_at_300_°C_per_s": "5.3e+12", "log10_rate_constant_per_s": {"rev-vdW-DF2": [9.8, 10.4, 10.7], "r²SCAN+rVV10": [9.0, 9.7, 10.2], "optB88-vdW": [9.4, 10.0, 10.4], "RPBE": [10.3, 10.8, 11.1], "range": [1.3, 1.1, 0.9], "range_without_RPBE": [0.8, 0.7, 0.5]}}}, "in_rev-vdW-DF2": {"apart": {"SiCl2OH*": "O to 1 Si; Si to 1 Mo and 1 Si", "SiCl2*": "Si to 1 Mo and 1 Si", "OH*": "O to 1 Mo and 1 Si"}, "along_the_path": {"before": {"eV_against_the_top_on_the_structures_mesh": -0.18, "parting_O1–Si3_Å": 1.85, "bonded": "O to 1 Si; Si to 1 Mo and 1 Si"}, "top": {"eV_against_the_top_on_the_structures_mesh": 0.0, "parting_O1–Si3_Å": 2.4, "bonded": "O to 1 Si; Si to 1 Mo and 2 Si"}, "after": {"eV_against_the_top_on_the_structures_mesh": -0.11, "parting_O1–Si3_Å": 3.15, "bonded": "O to 1 Si; Si to 1 Mo and 1 Si"}}, "at_the_top": {"bonds_to_the_slab_Å": {"O1–Si(s)": [1.73], "Si3–Mo(s)": [2.44], "Si3–Si(s)": [2.66, 2.92]}, "own_bonds_Å": {"O1–H2": 0.98, "Si3–Cl4": 2.1, "Si3–Cl5": 2.08}, "bader_charge_e": -0.8, "bader_charges_e": {"O1": -1.38, "H2": 0.57, "Si3": 1.47, "Cl4": -0.73, "Cl5": -0.73}, "work_function_eV": {"clean": 5.07, "with_it": 5.08}, "d_band_centre_of_the_bonded_atoms_when_clean_eV": -0.1, "largest_move_of_a_slab_atom_Å": 0.26, "wavenumbers_cm-1": "154i 54 72 83 129 140 208 211 247 380 475 514 571 853 3605", "structure_Å": "O1 0.00 0.00 1.21; H2 0.69 -0.40 1.77; Si3 -2.38 -0.32 1.19; Cl4 -2.05 -2.14 2.19; Cl5 -2.78 0.93 2.80; Si(s) 0.02 -0.39 -0.48; Mo(s) -2.39 0.29 -1.18; Si(s) -4.66 -1.08 0.05"}}, "run_times": ["a search for a fragment's poses with the learned potential PET-MAD (65 atoms): 385 s on 16 vCPUs (Intel Xeon).", "a search for a step's saddles with the learned potential PET-MAD (65 atoms): 596 s on 16 vCPUs (AMD EPYC).", "rev-vdW-DF2 search for a saddle and its ends in our DFT code, with the learned potential PET-MAD choosing the steps (65 atoms): 284 s on 16 vCPUs (Intel Xeon).", "rev-vdW-DF2 relaxation of a slab in our DFT code (60 atoms): 35 s on 16 vCPUs (Intel Xeon).", "rev-vdW-DF2 single point on a slab in our DFT code, with a search for lower electronic states, 3 runs (60 to 65 atoms): 17 to 202 s each on 16 vCPUs (AMD EPYC, Intel Xeon).", "r²SCAN+rVV10 single point on a slab in our DFT code, with a search for lower electronic states, 2 runs (60 to 65 atoms): 61 to 99 s each on 16 vCPUs (AMD EPYC, Intel Xeon).", "optB88-vdW single point on a slab in our DFT code, with a search for lower electronic states, 2 runs (60 to 65 atoms): 101 to 123 s each on 16 vCPUs (AMD EPYC, Intel Xeon).", "RPBE single point on a slab in our DFT code, with a search for lower electronic states, 2 runs (60 to 65 atoms): 34 to 69 s each on 16 vCPUs (Intel Xeon).", "searches for saddles and their ends with a learned potential, and not DFT (65 atoms): 20 s on one shared H100.", "rev-vdW-DF2 force constants of an adsorbate by finite differences in our DFT code (65 atoms): 592 s on 16 vCPUs (Intel Xeon)."]}